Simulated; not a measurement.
{"material": "amorphous Al₉₅Si₅ oxynitride with 23% N", "nominal_atomic_percent": {"Al": 40.12, "N": 13.29, "O": 44.48, "Si": 2.11}, "how_its_cells_were_made": "The learned potential PET-MAD-S 1.6 cooled 6 melts of about 98 atoms (starting temperature 3500 to 4300 K) at 78 to 94 K/ps, with its pressure corrected to DFT's, to 45% of their starting temperature, and then to 300 K in a few ps. VASP, in r²SCAN+rVV10 without spin, then relaxed each glass's atoms and volume at 0 K. Springs kept the hot anions from pairing. So fast a quench leaves more disorder than a real glass has, and the composition may really crystallise or unmix.", "cell": "Number 5 of 6. One cell's values scatter about the glass's.", "atoms_in_the_cell": {"Al": 39, "N": 13, "O": 43, "Si": 2}, "structure": {"method": "A learned potential's quench, last relaxed in r²SCAN+rVV10 by our DFT code.", "cubic_cell_side_angstrom": 10.184, "positions_angstrom": {"Al": [[2.85, 4.49, 8.7], [6.15, 3.42, 1.78], [0.37, 1.36, 5.08], [8.67, 5.24, 8.28], [4.22, 8.87, 2.69], [0.69, 8.59, 4.94], [6.21, 0.81, 3.19], [7.55, 9.85, 8.48], [8.41, 7.39, 0.18], [3.36, 4.83, 1.61], [5.67, 0.6, 6.59], [5.12, 7.77, 7.49], [5.78, 1.28, 9.87], [6.69, 7.81, 2.11], [7.56, 5.14, 3.36], [2.59, 9.66, 6.76], [1.48, 3.56, 2.93], [9.42, 8.5, 7.45], [9.37, 1.94, 7.65], [4.24, 3.58, 5.81], [3.57, 1.53, 1.62], [1.98, 7.1, 6.91], [2.19, 7.14, 3.37], [9.41, 7.78, 3.03], [1.11, 0.09, 2.49], [5.73, 5.58, 9.92], [7.92, 6.78, 5.75], [3.06, 0.94, 4.6], [8.25, 0.07, 1.3], [6.0, 3.48, 8.3], [2.71, 10.1, 9.76], [9.28, 2.0, 2.91], [2.15, 5.26, 4.91], [8.21, 10.04, 5.22], [2.01, 2.2, 7.81], [5.05, 6.57, 4.66], [7.09, 2.86, 5.06], [9.28, 4.86, 1.32], [0.59, 2.18, 0.36]], "N": [[2.3, 5.31, 3.02], [1.65, 10.14, 5.26], [0.97, 8.47, 2.98], [0.03, 3.36, 1.74], [8.87, 8.23, 4.98], [9.12, 3.77, 7.28], [6.64, 0.93, 5.03], [1.55, 6.94, 5.15], [8.24, 5.16, 5.06], [5.9, 9.33, 2.61], [8.41, 8.46, 1.69], [8.97, 2.62, 4.75], [8.65, 0.13, 7.06]], "O": [[2.49, 0.55, 8.18], [5.92, 3.41, 6.39], [5.08, 4.87, 1.33], [1.91, 0.83, 0.87], [4.61, 4.47, 8.88], [0.95, 8.52, 7.2], [1.99, 5.65, 7.74], [5.93, 1.58, 8.09], [2.78, 5.71, 0.11], [4.24, 0.61, 0.15], [0.7, 1.91, 6.73], [7.64, 4.39, 1.7], [2.4, 8.41, 9.59], [9.26, 5.83, 9.96], [6.39, 6.56, 3.43], [9.46, 0.34, 4.04], [2.85, 3.13, 1.73], [6.04, 9.27, 7.64], [1.79, 3.09, 9.33], [4.71, 7.08, 9.15], [9.86, 0.74, 1.58], [3.22, 0.2, 2.91], [3.96, 5.27, 5.31], [3.86, 7.7, 3.96], [3.5, 2.61, 4.57], [3.48, 8.11, 6.99], [6.97, 5.0, 8.7], [6.04, 7.03, 6.11], [9.68, 1.65, 9.31], [0.83, 4.12, 4.95], [6.73, 6.89, 0.54], [4.05, 0.35, 6.01], [6.39, 3.71, 3.66], [6.22, 2.91, 10.17], [3.72, 7.71, 1.46], [8.77, 6.78, 7.33], [3.18, 3.3, 7.19], [5.18, 1.92, 2.21], [9.17, 6.07, 2.63], [1.19, 1.79, 3.47], [7.65, 1.43, 2.34], [8.66, 8.57, 9.07], [7.14, 0.21, 10.09]], "Si": [[9.42, 4.06, 5.58], [3.35, 7.25, 10.13]]}}, "density": {"method": "The volume that VASP's r²SCAN+rVV10 gave after the learned potential's quench.", "known_error": "It was 4% from the measured density (root mean square) in 45 oxide glasses and dense films.", "g_per_cm3": 3.11}, "thermal_conductivity": {"method": "Calculated by the harmonic theory of Allen and Feldman, in r²SCAN+rVV10 without spin, by our plane-wave PAW DFT code. That relaxed the cell's atoms again at its volume, to 0.003 eV/Å, and found its force constants by perturbation theory, at 500 eV and Γ. They were interpolated to 4×4×4 wavevectors, with the long-ranged forces of the Born charges. A mode's diffusivity sums its couplings to the others by the heat flux, and we gave that sum's delta function a Gaussian's standard deviation of 1.6 meV, which is four spacings of the lower half of the modes. The modes have Bose–Einstein statistics, and the structure is frozen at every temperature. Anharmonicity, the long free paths of sound waves, any electrons' heat and a film's interfaces are left out.", "known_error": "It usually reads low, and it failed its check on films. For about 55 bulk oxide glasses at room temperature, it gave a median 0.8 of the measured value, and 0.65 to 1.1 for eight in ten. About a quarter of those were measured as diffusivities, which we multiplied by our own heat capacities. For 19 oxide and nitride films the median was 0.8 too, but that range was 0.5 to 1.6, and it predicted the changes between one laboratory's films no better than assuming none. In–Zn and In–Ga–Zn oxides read 0.45 to 0.75, and no oxide of Hf or Zr could be checked. Other temperatures are nearly unchecked, and the cold values can be much lower still, as Si₃N₄'s was at 100 K.", "cautions": ["Some of these results are doubtful; see the notes after them."], "at_300_k_w_per_m_k": 1.52, "along_x_y_and_z_at_300_k_w_per_m_k": [1.38, 1.59, 1.6], "by_temperature_w_per_m_k": {"100 K": 0.568, "150 K": 0.913, "200 K": 1.18, "250 K": 1.38, "300 K": 1.52, "400 K": 1.71, "500 K": 1.82, "600 K": 1.89}, "notes_on_the_results": {"cautions": ["In this cell, halving or doubling the Gaussian changes the value at 100 K by 11%."]}}, "dielectric_response": {"method": "Perturbation theory in r²SCAN+rVV10 by our DFT code, on a shifted 2×2×2 mesh, with the ions' part from the harmonic modes at Γ. One soft mode can dominate that part in a cell.", "known_error": "These weren't themselves checked against measurements. In 356 oxide cells both constants were a median 2% above those of a method in VASP, whose static constant erred by about 25% against measured oxides. That one was 1.6 to 1.8 times too high for five of nine films with much La or Zr, and only 0.4 to 0.6 of the four highest measured constants, those of Nb₂O₅, SrTa₂O₆, LaLuO₃ and a bismuth borate.", "electronic_dielectric_constant": 3.16, "static_dielectric_constant": 9.42, "mean_born_charges_e": {"Al": 2.73, "N": -2.23, "O": -1.94, "Si": 3.07}}, "run_times": ["r²SCAN+rVV10 relaxation, perturbation theory with a field and Allen–Feldman sums in our DFT code (97 atoms): 319 s on 16 vCPUs (AMD EPYC)."]}